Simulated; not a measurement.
{"formula": "Ca2AuSn2", "space_group": "C2/m", "property": "Bader charges", "method": {"name": "r²SCAN, with Bader's analysis of the density", "program": "our DFT code", "known_error": "In our tests on over 100 crystals, our DFT code's and VASP's mean charges of an element differed by 0.01 e in the median, and by about 0.3 e at most, in perchlorates, where our DFT code's match a calculation with all the electrons."}, "notes": ["Sites are numbered by element in the order of the structure's list, and are given only where an element's atoms differ by 0.05 e or more.", "A Bader charge is not an oxidation state: in a salt it's usually smaller, and in an alloy it also counts how the atoms share the space.", "Our own script averages the atoms' charges, and gives any maximum of the density on a bond between two like atoms of a non-metal or metalloid to those atoms.", "Electrons between the atoms, as in an electride, count as an atom's unless the density has a maximum there.", "The values leave out spin–orbit coupling."], "structure": {"cell": {"a": 11.22, "b": 4.693, "c": 11.288, "beta": 116.93}, "sites": [["Ca", "4i", 0.0123, 0, 0.3306], ["Ca", "4i", 0.1842, 0, 0.1124], ["Au", "4i", 0.2764, 0, 0.6644], ["Sn", "4i", 0.3541, 0, 0.4437], ["Sn", "4i", 0.4739, 0, 0.1143]], "relaxed_in": "r²SCAN", "starting_structure": "a calculated one from the Alexandria database"}, "values": {"mean_charges_e": {"Ca": 1.39, "Au": -1.3, "Sn": -0.74}, "charges_of_unlike_sites_e": {"Sn1": -0.27, "Sn2": -1.21}, "mean_basin_volumes_Å3": {"Ca": 15.3, "Au": 31.3, "Sn": 35.3}}, "ground_state": {"method": "r²SCAN", "program": "our DFT code", "energy_above_hull_meV_per_atom": 6, "magnetic_order": "none"}, "run_times": {"this_property": ["Our DFT code, r²SCAN single point with Bader charges (10 atoms, 450 k-points): 21 s on 16 vCPUs (AMD EPYC)."]}}